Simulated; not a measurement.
{"property": "formation energy and charge levels of a defect in a 2D semiconductor or insulator", "host": "monolayer WTe₂ (2H)", "formula": "WTe2", "defect": "an adatom of Ti", "symbol": "Ti_ad", "series": ["Adatoms on monolayer WTe₂, with what is put in changing", "Monolayers with Ti as an adatom, with the host changing"], "method": "Plane-wave PAW DFT in our DFT code, on a free-standing monolayer that repeats only in its plane, with no symmetry and no vibrations. r²SCAN+rVV10 made 116 rough relaxations in a cell of 36 sites at one k-point, from different sites, remade bonds, random moves and net spins, and from the lowest neutral shapes among 120 relaxations in the learned potential PET-MAD and in another. r²SCAN+rVV10 relaxed the lowest few at each charge in the main cell of 108 sites at Γ, and HSE06, which has no dispersion here, relaxed the lowest few of those, and each charge's shape at the next. r²SCAN+rVV10 also tried HSE06's lowest. rev-vdW-DF2 relaxed only r²SCAN+rVV10's lowest, or failing that HSE06's. Each of these three functionals has its own lattice, which is held. Forces were brought under 0.025 eV/Å. The charges from −2 to +2 were tried. The screened hybrid is a single point on HSE06's structure. It is r²SCAN with a share of exact exchange that follows the sheet's calculated screening, from 5% at short range to 100% at long range. Spin–orbit coupling is only in the values that name it, which are single points with any moment along the normal. Each listed charge's lowest state in the main cell was tested by our DFT code's search for lower electronic states. A charged cell is corrected to a lone defect by our own form of the dielectric-slab correction (after Komsa and others, Phys. Rev. X 4, 031044), with r²SCAN+rVV10's static polarisabilities and the far atoms' potentials. The large cell has 243 sites.", "lab_check_and_known_error": "This kind missed its lab check for levels, sites and ionisation energies, and passed it for the type of doping. The levels were measured by tunnelling in Mo and W dichalcogenides on substrates, while these sheets are free, and are themselves uncertain by 0.1 to 0.35 eV. With spin–orbit shifts added, HSE06's one-electron levels missed 21 measured depths by 0.30 eV on average (14% of the gap, against a mark of 10%), mostly by being shallower, and ordered 87% of clearly different pairs rightly. Its charge transition levels missed 12 by 0.29 eV (15%), the screened hybrid's by 0.27 (14%), and both ordered only 55% rightly. HSE06 had the measured type of doping in 24 of 26 cases, and the site, shape or spin in 10 of 14, some of them measured on thicker crystals, and two hosts' ionisation energies missed by 3% on average. Before doubtful measurements were set aside those were 25 of 29, 10 of 15 and, for three hosts, 6%. No formation energy was checked against a measurement. In r²SCAN+rVV10, and mostly in Mo and W dichalcogenides, a cell about twice as large moved formation energies and levels by 0.02 eV on average (under 1% of the mean energy or gap), though a shallow carrier's can move by 0.2. In that functional VASP repeated 49 formation energies to 0.02 eV on average (0.7% of their mean size), and 99 levels to under 0.01 eV (0.3% of the gap). In 59 cases from across this kind, a search with three times the starts found an HSE06 state that was over 0.1 eV lower (4% of a typical gap) at 10 of 195 charges, by up to 0.85 eV, though at none in a Mo or W dichalcogenide.", "definitions": "A defect counts as named while its guests stay near their sites and no other atom leaves its own by most of a bond. Other defects of the same atoms, such as swaps, weren't searched in full. Charge transition levels are thermodynamic, between the lowest shapes and spins found at each charge, and include the weakly screened energy of charging a sheet in vacuum. Of the band gaps, only the screened hybrid's and G₀W₀'s have that energy too, so a level just beyond another method's edge (a negative depth) can be inside a free sheet's gap. The screened hybrid's depths can be a few tenths of an eV too large, as its gap is mostly wider than G₀W₀'s and lacks spin–orbit coupling. A substrate or a dielectric would narrow the gap, and make donors and acceptors shallower. A carrier spreads over the cell if its mean weight on the outer half of the atoms is over 60% of that on all. A charge that is only such a carrier isn't counted, and a method that doesn't hold a charge has no value for its levels. A defect that is positive at mid-gap acts as a donor, and one that is negative as an acceptor, while a neutral one may still be a deep trap. There two charges are given where a level lies within 0.1 eV, and a neutral defect's spread carrier counts as given up. The screening length is 2π times the in-plane polarisability. One-electron levels are Kohn–Sham eigenvalues above that method's valence band, aligned by the far atoms with no charge correction. They're among the ten bands on either side of the last filled one, less those that spread over the cell. Without spin or spin–orbit coupling each holds two electrons. HSE06's solid reservoirs have r²SCAN+rVV10's cells, which are scaled to its own minimum unless they hold layers, chains or molecules. In a limit that is rich in one of the host's elements, the monolayer sets the other's, and no further compound is considered. A method in which the monolayer is unstable against its elements has no such limits. Heights count from the bent sheet, and nearest atoms are in Å from the defect's middle, with z along the normal. Moments are Hirshfeld's. A small v is a vacancy.", "notes": ["This semiconducting 2H form of WTe₂ is metastable. In r²SCAN+rVV10 the 1T′ monolayer is 0.12 eV lower for each formula unit.", "In HSE06 and r²SCAN+rVV10 neutral Ti_ad is metastable, since the same atoms are lower as another defect, which is described at the end. No barrier between them was calculated, and no other neutral value is of that form.", "Ti_ad(-1) has opposed moments in HSE06, which favours them, so it may be a broken-symmetry stand-in for the true spin state. Its largest moment is 2.5 μB there, and 2.5 in r²SCAN+rVV10.", "In HSE06 the level to the charge -2 lies well inside the conduction band, and isn't listed.", "In the screened hybrid the charge +2 is stable over less than 0.15 eV, which is within the method's error."], "host_values": {"lattice_constants_Å": {"HSE06": [3.52], "r²SCAN+rVV10": [3.538], "rev-vdW-DF2": [3.541]}, "bonds_in_HSE06_Å": {"W–Te": [2.71]}, "band_gap_eV": {"HSE06": 1.53, "screened hybrid": 1.9, "r²SCAN+rVV10": 1.18, "rev-vdW-DF2": 1.1, "r²SCAN+rVV10 with spin–orbit coupling": 0.86, "G₀W₀ from r²SCAN, on HSE06's structure": 1.71}, "valence_band_from_the_vacuum_eV": {"HSE06": -5.0, "screened hybrid": -5.2, "r²SCAN+rVV10": -4.88, "rev-vdW-DF2": -4.9, "r²SCAN+rVV10 with spin–orbit coupling": -4.59}, "static_screening_length_in_r²SCAN+rVV10_Å": 61.4, "carriers_trapped_by_the_perfect_sheet": {"about": "In the same cells and methods, the sheet with no defect was searched for a pair of holes or of electrons that traps itself, from joined atoms and broken bonds, and in HSE06 for a single carrier, from a few distortions. A positive depth means that they are lower trapped than in the band, and a negative one that the state is metastable. No barrier to trapping was calculated, and none of this was checked against a measurement.", "states": [{"carriers": "an electron", "structure_in_HSE06": "No bond is made or broken. The largest moment is 0.49 μB, on W.", "transition": "(0/-1)", "below_the_conduction_band_eV": {"HSE06": -0.28, "screened hybrid": -0.08}}]}, "formation_energy_eV_per_formula_unit": {"HSE06": -0.39, "r²SCAN+rVV10": 0.01, "rev-vdW-DF2": 0.06}}, "formation_energy_when_neutral_eV": {"caution": "Some of these results are doubtful; see the notes after them.", "from hcp Ti": {"HSE06": 3.08, "r²SCAN+rVV10": 3.35, "rev-vdW-DF2": 3.68, "r²SCAN+rVV10 in the large cell": 3.36}, "notes_on_the_results": {"caution": ["At the charge 0 the same atoms were 2.4 eV lower as another defect, in HSE06, which isn't counted."]}}, "energy_released_as_the_free_neutral_atom_joins_the_sheet_eV": {"HSE06": 1.01, "r²SCAN+rVV10": 1.52, "rev-vdW-DF2": 1.73, "r²SCAN+rVV10 in the large cell": 1.52}, "charge_with_the_Fermi_level_at_mid_gap": {"HSE06": "+1", "screened hybrid": "+1", "r²SCAN+rVV10": "+1", "rev-vdW-DF2": "+1 or 0"}, "charges_stable_within_the_gap": {"HSE06": [1, 0], "screened hybrid": [2, 1, 0]}, "charge_transition_levels": [{"transition": "(+2/+1)", "from_the_vacuum_eV": {"HSE06": -5.13, "screened hybrid": -5.18, "r²SCAN+rVV10": -5.17, "rev-vdW-DF2": -5.2, "r²SCAN+rVV10 with spin–orbit coupling": -5.15, "r²SCAN+rVV10 in the large cell": -5.19}, "above_the_valence_band_eV": {"HSE06": -0.13, "screened hybrid": 0.02, "r²SCAN+rVV10": -0.3, "rev-vdW-DF2": -0.3, "r²SCAN+rVV10 with spin–orbit coupling": -0.56, "r²SCAN+rVV10 in the large cell": -0.31}, "below_the_conduction_band_eV": {"HSE06": 1.66, "screened hybrid": 1.88, "r²SCAN+rVV10": 1.47, "rev-vdW-DF2": 1.4, "r²SCAN+rVV10 with spin–orbit coupling": 1.41, "r²SCAN+rVV10 in the large cell": 1.48}}, {"transition": "(+1/0)", "caution": "Some of these results are doubtful; see the notes after them.", "from_the_vacuum_eV": {"HSE06": -3.99, "screened hybrid": -4.09, "r²SCAN+rVV10": -4.17, "rev-vdW-DF2": -4.37, "r²SCAN+rVV10 with spin–orbit coupling": -4.16, "r²SCAN+rVV10 in the large cell": -4.14}, "above_the_valence_band_eV": {"HSE06": 1.01, "screened hybrid": 1.11, "r²SCAN+rVV10": 0.71, "rev-vdW-DF2": 0.53, "r²SCAN+rVV10 with spin–orbit coupling": 0.43, "r²SCAN+rVV10 in the large cell": 0.74}, "below_the_conduction_band_eV": {"HSE06": 0.52, "screened hybrid": 0.79, "r²SCAN+rVV10": 0.47, "rev-vdW-DF2": 0.57, "r²SCAN+rVV10 with spin–orbit coupling": 0.43, "r²SCAN+rVV10 in the large cell": 0.44}, "notes_on_the_results": {"caution": ["At the charge 0 the same atoms were 2.4 eV lower as another defect, in HSE06, which isn't counted."]}}, {"transition": "(0/-1)", "caution": "Some of these results are doubtful; see the notes after them.", "from_the_vacuum_eV": {"HSE06": -3.31, "screened hybrid": -3.26, "r²SCAN+rVV10": -3.39, "rev-vdW-DF2": -3.53, "r²SCAN+rVV10 with spin–orbit coupling": -3.42, "r²SCAN+rVV10 in the large cell": -3.42}, "above_the_valence_band_eV": {"HSE06": 1.69, "screened hybrid": 1.94, "r²SCAN+rVV10": 1.49, "rev-vdW-DF2": 1.36, "r²SCAN+rVV10 with spin–orbit coupling": 1.17, "r²SCAN+rVV10 in the large cell": 1.46}, "below_the_conduction_band_eV": {"HSE06": -0.16, "screened hybrid": -0.04, "r²SCAN+rVV10": -0.31, "rev-vdW-DF2": -0.27, "r²SCAN+rVV10 with spin–orbit coupling": -0.31, "r²SCAN+rVV10 in the large cell": -0.28}, "notes_on_the_results": {"caution": ["In HSE06 and the screened hybrid the perfect sheet's own level for trapped electrons is deeper than this one or within 0.2 eV of it, so in this step the defect holds them little better, if at all. At the charge -1 the carrier is lower when spread over the cell in r²SCAN+rVV10, where a higher state that holds it is counted. At the charge 0 the same atoms were 2.4 eV lower as another defect, in HSE06, which isn't counted."]}}], "agreement_of_the_methods": "HSE06, r²SCAN+rVV10 and rev-vdW-DF2 agree on the sign of the formation energy from the elements, and span 0.60 eV, or 16% of the largest. HSE06, screened hybrid, r²SCAN+rVV10 and rev-vdW-DF2 agree on its charge at mid-gap, though a level lies close to there. From the vacuum, the 4 functionals' (+2/+1) levels span 0.07 eV, or 5% of HSE06's gap. From the vacuum, the 4 functionals' (+1/0) levels span 0.38 eV, or 25% of HSE06's gap. From the vacuum, the 4 functionals' (0/-1) levels span 0.27 eV, or 18% of HSE06's gap.", "states": [{"charge": 2, "method": "HSE06", "net_spin_μB": 2, "structure": "One Ti lies 1.66 Å beyond the sheet's outer plane of atoms, in line with a site of W along the normal, with 3 Te at 2.72 Å and 1 W at 3.41 Å.", "largest_moments_μB": ["Ti 1.88"], "Bader_charges_e": ["Ti +1.24"], "one_electron_levels_in_the_gap_eV": {"HSE06": ["1.03: up, empty, 37% on Ti, 33% on W, 30% on Te", "1.16 (×2): up, empty, 54% on Ti, 24% on W, 22% on Te", "1.36: up, empty, 67% on Ti, 23% on W, 10% on Te", "1.48: up, empty, 67% on W, 22% on Ti, 11% on Te", "1.31: down, empty, 63% on W, 24% on Te, 13% on Ti", "1.49 (×2): down, empty, 40% on W, 35% on Te, 25% on Ti"], "r²SCAN+rVV10 with spin–orbit coupling": ["0.29: empty", "0.40 (×2): empty", "0.70: empty", "0.77 (×3): empty"]}, "charge_correction_eV": 3.01, "nearest_atoms": ["Ti 0.00 0.00 3.50", "Te 1.84 -1.06 1.79", "Te -0.01 2.13 1.80", "Te -1.85 -1.06 1.80", "W -0.01 0.00 0.09"]}, {"charge": 1, "method": "HSE06", "net_spin_μB": 3, "structure": "One Ti lies 1.90 Å beyond the sheet's outer plane of atoms, in line with a site of W along the normal, with 3 Te at 2.82 Å and 1 W at 3.71 Å.", "largest_moments_μB": ["Ti 2.56", "Te 0.07", "Te 0.07", "Te 0.07", "W 0.05"], "Bader_charges_e": ["Ti +0.90"], "one_electron_levels_in_the_gap_eV": {"HSE06": ["0.15 (×3): up, filled, 69% on Ti, 18% on W, 13% on Te", "1.42: up, empty, 46% on W, 27% on Te, 27% on Ti"], "r²SCAN+rVV10 with spin–orbit coupling": ["0.04: filled", "0.10: filled", "0.30: filled", "0.76: empty"]}, "charge_correction_eV": 0.8, "nearest_atoms": ["Ti 0.00 0.00 3.70", "Te 0.00 2.05 1.77", "Te 1.78 -1.03 1.77", "Te -1.78 -1.03 1.77", "W 0.00 0.00 -0.01"], "next_states_found": [{"higher_by_eV": {"HSE06": 0.19}, "net_spin_μB": 3, "structure": "One Ti lies 2.04 Å beyond the sheet's outer plane of atoms, in a hollow, with 3 Te at 2.89 Å."}]}, {"charge": 0, "method": "HSE06", "net_spin_μB": 4, "structure": "One Ti lies 1.95 Å beyond the sheet's outer plane of atoms, in line with a site of W along the normal, with 3 Te at 2.85 Å and 1 W at 3.74 Å.", "largest_moments_μB": ["Ti 2.79", "W 0.31", "Te 0.10", "Te 0.10", "Te 0.10", "W 0.06", "W 0.06"], "Bader_charges_e": ["Ti +0.69"], "one_electron_levels_in_the_gap_eV": {"HSE06": ["0.38: up, filled, 85% on Ti, 8% on Te, 7% on W", "0.47 (×2): up, filled, 72% on Ti, 14% on W, 13% on Te", "1.19: up, filled, 46% on W, 28% on Ti, 27% on Te"], "r²SCAN+rVV10 with spin–orbit coupling": ["0.30 (×2): filled", "0.51: filled", "0.72: filled"]}, "nearest_atoms": ["Ti 0.00 0.00 3.76", "Te 0.00 2.06 1.80", "Te 1.78 -1.03 1.80", "Te -1.78 -1.03 1.80", "W 0.00 0.00 0.02"], "next_states_found": [{"higher_by_eV": {"HSE06": 0.08}, "net_spin_μB": 2, "structure": "One Ti lies 1.82 Å beyond the sheet's outer plane of atoms, in line with a site of W along the normal, with 3 Te at 2.80 Å and 1 W at 3.63 Å. Its moments are opposed (a broken-symmetry state), so this isn't a true gap between multiplets."}]}, {"charge": -1, "method": "HSE06", "net_spin_μB": 3, "structure": "One Ti lies 1.76 Å beyond the sheet's outer plane of atoms, in line with a site of W along the normal, with 3 Te at 2.77, 2.80 and 2.86 Å and 1 W at 3.52 Å. Of the host's atoms, these have drawn together: W–W from 3.52 to 2.93 Å, W–W from 3.52 to 3.11 Å and W–W from 3.52 to 3.12 Å.", "largest_moments_μB": ["Ti 2.50", "W -0.42", "W 0.38", "W 0.16", "W 0.13", "W -0.13", "Te 0.07"], "Bader_charges_e": ["Ti +0.75"], "one_electron_levels_in_the_gap_eV": {"HSE06": ["0.22: up, filled, 66% on W, 32% on Te", "0.73: up, filled, 61% on W, 31% on Te, 9% on Ti", "0.81: up, filled, 55% on Ti, 24% on W, 21% on Te", "0.19: down, filled, 67% on W, 32% on Te", "0.71: down, filled, 67% on W, 32% on Te"], "r²SCAN+rVV10 with spin–orbit coupling": ["0.11: filled", "0.44 (×2): filled", "0.51: filled", "0.80: empty"]}, "charge_correction_eV": 0.65, "nearest_atoms": ["Ti 0.00 0.00 3.59", "Te 1.83 -0.90 1.71", "Te -1.90 -0.90 1.74", "Te -0.04 2.27 1.85", "W -0.04 0.21 0.08"]}], "lowest_neutral_shapes_of_the_search": [{"method": "r²SCAN+rVV10, roughly, in the small cell", "above_the_lowest_eV": 0.0, "net_spin_μB": 2, "structure": "One Ti lies 1.46 Å beyond the sheet's outer plane of atoms, in line with a site of W along the normal, with 3 Te at 2.71 Å and 1 W at 3.24 Å. Of the host's atoms, these have drawn together: W–W from 3.54 to 2.85 Å (×2), W–W from 3.54 to 2.88 Å, W–W from 3.54 to 2.96 Å (×2), W–W from 3.54 to 2.98 Å (×2) and W–W from 3.54 to 3.01 Å (×2)."}, {"method": "r²SCAN+rVV10, roughly, in the small cell", "above_the_lowest_eV": 0.33, "net_spin_μB": 4, "structure": "One Ti lies 1.97 Å beyond the sheet's outer plane of atoms, in line with a site of W along the normal, with 3 Te at 2.85 (×2) and 2.87 Å and 1 W at 3.75 Å."}, {"method": "r²SCAN+rVV10, roughly, in the small cell", "above_the_lowest_eV": 0.51, "net_spin_μB": 4, "structure": "One Ti lies 2.20 Å beyond the sheet's outer plane of atoms, in a hollow, with 3 Te at 2.99 Å."}, {"method": "r²SCAN+rVV10, roughly, in the small cell", "above_the_lowest_eV": 0.51, "net_spin_μB": 2, "structure": "One Ti lies 1.72 Å beyond the sheet's outer plane of atoms, in line with a site of W along the normal, with 3 Te at 2.74 Å and 1 W at 3.51 Å."}], "the_same_neutral_atoms_as_another_defect": {"lower_by_eV": {"HSE06": 2.35, "r²SCAN+rVV10": 2.6}, "method": "HSE06", "net_spin_μB": 2, "structure": "One W lies in the sheet's middle plane, in a hollow, with 2 W at 2.60 Å, 6 Te at 2.69 (×2), 2.73 (×2) and 2.84 (×2) Å and 1 Ti at 2.88 Å. One Ti lies in the sheet's middle plane, in a hollow, with 3 W at 2.61, 2.67 and 2.88 Å and 6 Te at 2.68 (×2), 2.79 (×2) and 2.93 (×2) Å. A site of W is empty, and around it Te–Te is 3.52, 3.68, 3.70, 3.75 (×2), 3.85 (×2) and 3.92 (×2) Å, against 3.52 and 3.59 Å in the perfect sheet. Of the host's atoms, these have drawn together: W–W from 3.52 to 3.16 Å."}, "run_times": ["r²SCAN+rVV10 single point in our DFT code (36 atoms): 15 s on 4 vCPUs (AMD EPYC).", "r²SCAN+rVV10 rough relaxations of the search, up to eight in turn, in our DFT code, 18 runs (37 atoms): 196 to 7,164 s each on 4 vCPUs (AMD EPYC, AMD EPYC 9755, Intel Xeon).", "relaxations with a learned potential, and not DFT (37 atoms): 9 s on one shared H100.", "relaxations with the learned potential PET-MAD, and not DFT (37 atoms): 78 s on 16 vCPUs (Intel Xeon).", "r²SCAN+rVV10 single point in our DFT code, 7 runs (108 to 109 atoms): 45 to 640 s each on 16 vCPUs (AMD EPYC, AMD EPYC 9755).", "r²SCAN+rVV10 relaxation in our DFT code, 15 runs (109 atoms): 201 to 2,098 s each on 16 vCPUs (AMD EPYC, AMD EPYC 9755, Intel Xeon, Intel Xeon 6975P-C).", "HSE06 single point in our DFT code (108 atoms): 13 s on one H100.", "HSE06 relaxation in our DFT code (109 atoms): 419 s on 16 vCPUs (AMD EPYC).", "HSE06 relaxation in our DFT code, 16 runs (109 atoms): 23 to 82 s each on one H100.", "r²SCAN+rVV10 search for a lower electronic state in our DFT code, 7 runs (109 atoms): 586 to 1,172 s each on 16 vCPUs (AMD EPYC 9755, Intel Xeon).", "HSE06 search for a lower electronic state in our DFT code, 7 runs (109 atoms): 45 to 86 s each on one H100.", "screened hybrid single point in our DFT code (108 atoms): 33 s on one H200.", "screened hybrid single point with a search for a lower electronic state in our DFT code, 5 runs (109 atoms): 128 to 212 s each on one H100.", "rev-vdW-DF2 single point in our DFT code (108 atoms): 26 s on 16 vCPUs (AMD EPYC).", "rev-vdW-DF2 relaxation with a search for a lower electronic state in our DFT code, 5 runs (109 atoms): 640 to 1,458 s each on 16 vCPUs (AMD EPYC 9755, Intel Xeon).", "r²SCAN+rVV10 spin–orbit single point in our DFT code (108 atoms): 17 s on one H200.", "r²SCAN+rVV10 spin–orbit single point with a search for a lower electronic state in our DFT code, 5 runs (109 atoms): 50 to 79 s each on one H100.", "r²SCAN+rVV10 single point in our DFT code (243 atoms): 15 s on one H200.", "r²SCAN+rVV10 relaxation in our DFT code, 5 runs (244 atoms): 35 to 98 s each on one H100."]}